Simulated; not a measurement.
{"formula": "BiGaO2S", "space_group": "P4mm", "property": "dielectric response", "method": {"name": "r²SCAN perturbation theory, at 0 K", "program": "dft", "known_error": "In our tests of r²SCAN on salts of Pb or Bi, without spin–orbit coupling, the static permittivity was typically 17% from the measured one and up to 68% (12 crystals), and no electronic permittivity under 10 was compared with a measurement."}, "notes": ["r²SCAN can greatly overstate the polar distortion of a salt of Pb or Bi, and the frequencies and the static permittivity may then be well off.", "The indices and the reflectance, at normal incidence, hold well below the gap and above the vibrations, and the polarisability is by Clausius and Mossotti's relation. A single permittivity is a mean over directions, and the single index and the reflectance follow from the mean electronic permittivity. The principal indices are listed lowest first, and the birefringence is their spread.", "Tensors have x along a and y in the plane of a and b, and a Born tensor is that of the atom at its site's listed position, with a row for each direction of the field.", "The listed frequencies are harmonic, at Γ and transverse, with each degenerate set given once. Stability away from Γ wasn't calculated.", "The static permittivity is for a cell that keeps its shape, so it leaves out any part from a piezoelectric strain."], "caution": "Some of these results are doubtful; see the notes after them.", "structure": {"cell": {"a": 3.781, "c": 5.647}, "sites": [["Bi", "1a", 0, 0, 0], ["Ga", "1b", 0.5, 0.5, 0.3658], ["O", "2c", 0.5, 0, 0.246], ["S", "1b", 0.5, 0.5, 0.7605]], "relaxed_in": "r²SCAN", "starting_structure": "a calculated one from the Open Quantum Materials Database"}, "values": {"static_permittivity": 28.6, "electronic_permittivity": 6.43, "ionic_permittivity": 22.2, "refractive_index": 2.53, "principal_refractive_indices": [2.363, 2.617, 2.617], "birefringence": 0.254, "reflectance_below_the_gap": 0.189, "electronic_polarisability_Å3_per_formula_unit": 12.4, "static_permittivity_tensor": [[36.6, 0, 0], [0, 36.6, 0], [0, 0, 12.6]], "electronic_permittivity_tensor": [[6.85, 0, 0], [0, 6.85, 0], [0, 0, 5.58]], "born_charges_e": [{"site": "Bi", "mean": 5.03, "tensor": [[5.88, 0, 0], [0, 5.88, 0], [0, 0, 3.33]]}, {"site": "Ga", "mean": 3.33, "tensor": [[2.89, 0, 0], [0, 2.89, 0], [0, 0, 4.19]]}, {"site": "O", "mean": -2.91, "tensor": [[-3.44, 0, 0], [0, -2.77, 0], [0, 0, -2.51]]}, {"site": "S", "mean": -2.55, "tensor": [[-2.57, 0, 0], [0, -2.57, 0], [0, 0, -2.51]]}], "infrared_active_frequencies_cm-1": [106, 167, 204, 305, 336, 444, 519], "permittivity_that_each_adds": [9.21, 6.14, 0.25, 4.47, 1.92, 0.17, 0.02], "other_optical_frequencies_cm-1": [327], "highest_polar_longitudinal_frequency_cm-1": 524}, "ground_state": {"method": "r²SCAN", "program": "dft", "energy_above_hull_meV_per_atom": 73, "magnetic_order": "none"}, "notes_on_the_results": {"notes": ["The k-mesh may be coarse for the vibrations. It wasn't refined further, since a small error in their forces would change the static permittivity by under 4%.", "Of the 22.2 that the ions add to the mean permittivity, 9.21 comes from the vibration at 106 cm⁻¹ (kinetic energy 43% Ga, 38% Bi and 10% O), 6.14 from that at 167 cm⁻¹ (75% S and 23% Ga) and 4.47 from that at 305 cm⁻¹ (81% O and 12% Ga). The polar vibrations' mean frequency, weighted by what each adds and taken over inverse squares, is 141 cm⁻¹.", "The lowest optical vibration's kinetic energy is 43% Ga, 38% Bi and 10% O, and the highest one's 99% O.", "The remaining notes are on the crystal's structure and ground state.", "Spin–orbit coupling narrows the gap in r²SCAN little, if at all. In our tests on such compounds of Pb, Bi or Po, that gap was typically 20 to 30% narrower than HSE06's, which may itself be too wide."]}, "run_times": {"this_property": ["r²SCAN DFPT Γ-point phonons, permittivity and Born charges with their ground state (5 atoms, 245 k-points, further k-points of its own for the field's response): 53 s on 4 vCPUs (Intel Xeon)."]}}